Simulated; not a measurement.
{"material": "amorphous Hf₀.₆In₀.₄O₁.₈ on GaN", "family": "amorphous insulators on GaN and silicon carbide", "design": {"channel": "GaN", "host": "Hf", "guest": "In", "share": 0.4, "nitrogen": 0}, "what": "one cell of amorphous Hf₀.₆In₀.₄O₁.₈", "formula": "Hf24In16O72", "method": "Quenched from the melt with the learned potential PET-MAD, which also gave the vibrations, and relaxed with its cell in r²SCAN (our DFT code). The gap with vibrations is from one snapshot, so its difference from the gap at rest is noisy. A gap is at Γ. It passes over one filled level for every 20 anions, and up to as many empty ones that are spread over fewer than ten atoms. The optical permittivity is from r²SCAN in VASP.", "check_against_measurements": {"summary": "Barriers for holes were compared with 18 photoemission values from three groups, mostly of simple oxides on GaN. A change of insulator within one group's values was 0.63 eV off, against 1.03 eV for predicting no change, but among the metal oxides alone it was hardly better than predicting no change. Barriers for electrons failed the same check (1.6 eV off, no better than no change), and oxynitrides, the interface's own dipole and the other properties are unchecked.", "properties": {"barrier for holes": {"bar": "missed, with an error in a change of 0.63 eV, where 0.5 was allowed and predicting no change gives 1.03", "least_change_taken_as_resolved": "0.65 eV"}}, "failed": {"barrier for electrons": "an error in a change of 1.63 eV, against a bar of 0.50 and 1.60 for predicting no change"}}, "known_limit": "Against 12 measured cases on GaN and SiC, ten of this method's conduction edges were within about 0.8 eV, as often high as low. MgO's was about 3 eV too low, and that of an oxide of Al and Ti 1.5 eV too high. So a change in the barrier for electrons between insulators was no better than predicting none.", "caveats": ["By our own rule, a cell is partly crystallised if its cations' strongest Bragg peak is over half a perfect crystal's. Glassy ones have 0.15 to 0.4 of it, and some lie between.", "The hybrid's gaps of these glasses can miss those of real films by about 2 eV either way. Silica's is 9.9 eV against a measured 8.9 (Afanas'ev and Stesmans, 2000), and MgO's barriers on GaN are 2.3 eV for holes and 0.1 for electrons, against a measured 1.2 and 2.8 (Supardan and colleagues, 2019)."], "quench_ps": 13.8, "partly_crystallised": false, "density_g_cm3": 7.892, "optical_permittivity_zz": 3.997, "gap_ev": {"r2scan": 3.087, "hse06": 4.115, "dielectric_dependent_pbe0": 4.859, "dielectric_dependent_pbe0_with_vibrations": 4.497}, "cations": {"Hf": {"anions_around": 6.458, "median_bond_angstrom": 2.115}, "In": {"anions_around": 5.312, "median_bond_angstrom": 2.148}}, "largest_force_left_ev_angstrom": 0.027, "structure_from_learned_potential": {"lattice_angstrom": [[11.512, 0.0, 0.0], [0.0, 11.512, 0.0], [0.0, 0.0, 11.512]], "sites_fractional": [["Hf", 0.0602, 0.3496, 0.3047], ["O", 0.2531, 0.0652, 0.2882], ["In", 0.2305, 0.2029, 0.8053], ["O", 0.5905, 0.9442, 0.4238], ["In", 0.8756, 0.5627, 0.2545], ["Hf", 0.827, 0.2763, 0.5407], ["Hf", 0.7227, 0.2222, 0.7922], ["O", 0.7037, 0.0509, 0.8327], ["O", 0.0031, 0.6893, 0.1931], ["O", 0.9072, 0.7729, 0.9744], ["O", 0.6643, 0.2162, 0.616], ["Hf", 0.7216, 0.1285, 0.0794], ["In", 0.9808, 0.0497, 0.6867], ["O", 0.6127, 0.2788, 0.1037], ["O", 0.1555, 0.4955, 0.3179], ["O", 0.5913, 0.1715, 0.3526], ["O", 0.8409, 0.1119, 0.457], ["In", 0.2704, 0.4148, 0.5865], ["O", 0.4964, 0.3689, 0.3394], ["Hf", 0.3281, 0.4002, 0.289], ["O", 0.7354, 0.7555, 0.7822], ["O", 0.2912, 0.9642, 0.4935], ["Hf", 0.5311, 0.9057, 0.0716], ["Hf", 0.7626, 0.5508, 0.8156], ["O", 0.5832, 0.589, 0.7509], ["O", 0.7766, 0.7098, 0.2286], ["O", 0.1629, 0.3657, 0.8448], ["O", 0.1179, 0.0615, 0.8205], ["O", 0.849, 0.9426, 0.2903], ["O", 0.7985, 0.2315, 0.9563], ["In", 0.9861, 0.7826, 0.7793], ["In", 0.6486, 0.6355, 0.127], ["O", 0.2314, 0.2394, 0.6246], ["O", 0.9919, 0.8764, 0.6218], ["O", 0.1359, 0.6662, 0.7883], ["Hf", 0.6572, 0.3306, 0.2631], ["Hf", 0.213, 0.9026, 0.2094], ["O", 0.2022, 0.0145, 0.0588], ["In", 0.4676, 0.2527, 0.0085], ["O", 0.1003, 0.8796, 0.3574], ["O", 0.1891, 0.7058, 0.5293], ["O", 0.3414, 0.5003, 0.4431], ["In", 0.9381, 0.3298, 0.0178], ["Hf", 0.2781, 0.69, 0.6923], ["O", 0.2277, 0.2924, 0.3925], ["O", 0.3781, 0.2278, 0.1891], ["Hf", 0.7647, 0.8845, 0.9007], ["Hf", 0.0618, 0.5048, 0.811], ["In", 0.9846, 0.0409, 0.3583], ["In", 0.1144, 0.6675, 0.3514], ["O", 0.1858, 0.3456, 0.1612], ["Hf", 0.244, 0.141, 0.4804], ["O", 0.5039, 0.6528, 0.2825], ["O", 0.8209, 0.4263, 0.6378], ["In", 0.2531, 0.4222, 0.0005], ["Hf", 0.515, 0.039, 0.8346], ["Hf", 0.0256, 0.0089, 0.9831], ["O", 0.8518, 0.0047, 0.0427], ["Hf", 0.2653, 0.9246, 0.8532], ["O", 0.9616, 0.3501, 0.4488], ["O", 0.1059, 0.4752, 0.6381], ["O", 0.2827, 0.7385, 0.3112], ["O", 0.7035, 0.3452, 0.4365], ["O", 0.4021, 0.9159, 0.1971], ["O", 0.1181, 0.543, 0.9812], ["O", 0.7063, 0.844, 0.0657], ["O", 0.6711, 0.3949, 0.8095], ["O", 0.0379, 0.9102, 0.1372], ["O", 0.5364, 0.2193, 0.8279], ["O", 0.0593, 0.1751, 0.2653], ["O", 0.9117, 0.4465, 0.8835], ["O", 0.5024, 0.7257, 0.063], ["O", 0.9501, 0.6137, 0.414], ["O", 0.6228, 0.011, 0.1958], ["In", 0.4597, 0.9466, 0.5393], ["O", 0.5836, 0.8717, 0.893], ["O", 0.2903, 0.2261, 0.9803], ["In", 0.082, 0.7118, 0.0282], ["In", 0.4485, 0.0793, 0.2801], ["O", 0.8794, 0.1952, 0.6977], ["O", 0.7187, 0.5844, 0.9706], ["O", 0.9451, 0.4054, 0.1834], ["O", 0.0843, 0.0632, 0.5205], ["O", 0.7768, 0.1908, 0.2301], ["O", 0.4216, 0.1415, 0.4833], ["O", 0.7132, 0.4858, 0.2169], ["O", 0.4562, 0.3586, 0.6206], ["O", 0.0467, 0.1824, 0.0273], ["O", 0.3488, 0.0632, 0.77], ["O", 0.4232, 0.4167, 0.9269], ["Hf", 0.5512, 0.7648, 0.7551], ["Hf", 0.5005, 0.4342, 0.7733], ["O", 0.4417, 0.7486, 0.587], ["O", 0.9181, 0.9527, 0.831], ["O", 0.3458, 0.5308, 0.7136], ["O", 0.3471, 0.5073, 0.1458], ["Hf", 0.1446, 0.8764, 0.5338], ["O", 0.2418, 0.7672, 0.0939], ["Hf", 0.3747, 0.6758, 0.1658], ["Hf", 0.7112, 0.039, 0.3512], ["In", 0.4136, 0.6633, 0.4336], ["Hf", 0.5462, 0.2734, 0.499], ["O", 0.3803, 0.7678, 0.8142], ["O", 0.9221, 0.615, 0.7349], ["O", 0.543, 0.9331, 0.6908], ["O", 0.1117, 0.8562, 0.9116], ["Hf", 0.2042, 0.171, 0.1406], ["O", 0.2238, 0.8658, 0.6918], ["O", 0.4011, 0.9528, 0.9547], ["In", 0.9495, 0.5196, 0.5612], ["Hf", 0.8693, 0.835, 0.1509], ["O", 0.5607, 0.0798, 0.008]]}, "structure_after_r2scan": {"lattice_angstrom": [[11.621, 0.204, -0.08], [0.204, 11.471, -0.068], [-0.08, -0.068, 11.484]], "sites_fractional": [["Hf", 0.057, 0.3497, 0.3043], ["O", 0.2508, 0.0624, 0.2828], ["In", 0.2264, 0.2001, 0.8049], ["O", 0.6032, 0.9445, 0.4335], ["In", 0.8763, 0.5645, 0.2551], ["Hf", 0.8227, 0.2821, 0.5415], ["Hf", 0.7188, 0.2158, 0.7916], ["O", 0.6998, 0.045, 0.8284], ["O", 0.0026, 0.6914, 0.1896], ["O", 0.9111, 0.7767, 0.9703], ["O", 0.6653, 0.217, 0.6135], ["Hf", 0.7228, 0.1293, 0.0843], ["In", 0.9791, 0.0514, 0.6842], ["O", 0.6098, 0.2811, 0.1063], ["O", 0.1482, 0.4962, 0.3211], ["O", 0.595, 0.1716, 0.3534], ["O", 0.8451, 0.1148, 0.46], ["In", 0.2689, 0.4131, 0.595], ["O", 0.4921, 0.3682, 0.3383], ["Hf", 0.3224, 0.3984, 0.2911], ["O", 0.7314, 0.7505, 0.7771], ["O", 0.2961, 0.9626, 0.494], ["Hf", 0.537, 0.9051, 0.0764], ["Hf", 0.7645, 0.5456, 0.8008], ["O", 0.5797, 0.5853, 0.7563], ["O", 0.7789, 0.7129, 0.2225], ["O", 0.1726, 0.3697, 0.8382], ["O", 0.1111, 0.0653, 0.8197], ["O", 0.8542, 0.9442, 0.2895], ["O", 0.7942, 0.2281, 0.9576], ["In", 0.9905, 0.7842, 0.7743], ["In", 0.6643, 0.6333, 0.1109], ["O", 0.2359, 0.2361, 0.6235], ["O", 0.9954, 0.8776, 0.6161], ["O", 0.1369, 0.6635, 0.7817], ["Hf", 0.6542, 0.3356, 0.2655], ["Hf", 0.2145, 0.9001, 0.21], ["O", 0.2023, 0.0126, 0.0476], ["In", 0.4648, 0.2504, 0.0123], ["O", 0.1015, 0.882, 0.3589], ["O", 0.207, 0.708, 0.5263], ["O", 0.3348, 0.491, 0.4487], ["In", 0.9308, 0.3303, 0.0134], ["Hf", 0.2821, 0.6941, 0.7004], ["O", 0.2224, 0.289, 0.3877], ["O", 0.3754, 0.2245, 0.1898], ["Hf", 0.7653, 0.8817, 0.8954], ["Hf", 0.0619, 0.5042, 0.8085], ["In", 0.987, 0.0442, 0.3572], ["In", 0.1084, 0.6721, 0.3476], ["O", 0.1826, 0.3452, 0.1602], ["Hf", 0.2448, 0.1403, 0.4777], ["O", 0.4878, 0.6532, 0.3025], ["O", 0.8166, 0.4376, 0.6348], ["In", 0.2519, 0.4225, 0.003], ["Hf", 0.5127, 0.0373, 0.8379], ["Hf", 0.0221, 0.0094, 0.9789], ["O", 0.8525, 0.0044, 0.0426], ["Hf", 0.2671, 0.9254, 0.8681], ["O", 0.9519, 0.3552, 0.4435], ["O", 0.1008, 0.4697, 0.6353], ["O", 0.271, 0.7412, 0.3019], ["O", 0.6956, 0.3502, 0.4406], ["O", 0.4091, 0.9142, 0.2023], ["O", 0.1168, 0.5453, 0.9779], ["O", 0.7122, 0.8444, 0.0609], ["O", 0.6719, 0.3902, 0.8047], ["O", 0.0431, 0.9099, 0.1341], ["O", 0.5334, 0.2185, 0.8295], ["O", 0.0569, 0.1761, 0.2622], ["O", 0.9158, 0.4381, 0.8713], ["O", 0.5122, 0.7229, 0.0723], ["O", 0.9478, 0.6231, 0.4141], ["O", 0.6296, 0.009, 0.1998], ["In", 0.4652, 0.9376, 0.5359], ["O", 0.584, 0.8689, 0.8955], ["O", 0.2888, 0.226, 0.9811], ["In", 0.0881, 0.716, 0.0283], ["In", 0.4505, 0.0805, 0.2825], ["O", 0.8754, 0.1998, 0.6998], ["O", 0.7358, 0.5758, 0.962], ["O", 0.9443, 0.4085, 0.1793], ["O", 0.0893, 0.0651, 0.5217], ["O", 0.7767, 0.1957, 0.2337], ["O", 0.4217, 0.141, 0.474], ["O", 0.7125, 0.4889, 0.2187], ["O", 0.4547, 0.354, 0.6255], ["O", 0.0439, 0.1832, 0.0251], ["O", 0.3446, 0.0586, 0.7786], ["O", 0.4222, 0.4172, 0.9319], ["Hf", 0.5501, 0.7622, 0.7574], ["Hf", 0.4999, 0.4304, 0.7788], ["O", 0.4421, 0.7471, 0.5942], ["O", 0.9147, 0.9539, 0.8263], ["O", 0.3465, 0.5313, 0.7175], ["O", 0.3422, 0.5082, 0.1515], ["Hf", 0.1508, 0.8801, 0.5374], ["O", 0.2523, 0.7708, 0.0842], ["Hf", 0.3819, 0.6748, 0.1698], ["Hf", 0.7149, 0.0375, 0.3572], ["In", 0.3875, 0.66, 0.4441], ["Hf", 0.5432, 0.2745, 0.498], ["O", 0.3804, 0.7702, 0.8236], ["O", 0.9227, 0.6172, 0.7323], ["O", 0.5399, 0.932, 0.6937], ["O", 0.1107, 0.8556, 0.9081], ["Hf", 0.2023, 0.1692, 0.1361], ["O", 0.2215, 0.8692, 0.6985], ["O", 0.4067, 0.9571, 0.9637], ["In", 0.947, 0.5234, 0.5574], ["Hf", 0.8736, 0.8366, 0.1486], ["O", 0.5662, 0.0791, 0.0107]]}, "run_times": ["r²SCAN and HSE06 on the channel's crystal in our DFT code (4 atoms): 11 s on 16 vCPUs (Intel Xeon).", "melt, quench and vibrations of the glass with PET-MAD, 6 runs (112 atoms): 2,584 to 2,791 s each on 4 vCPUs (AMD EPYC).", "r²SCAN relaxation of the glass in our DFT code, 6 runs (112 atoms): 167 to 700 s each on 16 vCPUs (AMD EPYC, Intel Xeon).", "levels of the glass in our DFT code, once with HSE06 and twice with dielectric-dependent PBE0, 6 runs (112 atoms): 450 to 1,529 s each on 16 vCPUs (AMD EPYC, Intel Xeon).", "melt and quench of the insulator on the channel with PET-MAD, 10 runs (289 atoms): 1,166 to 2,206 s each on 16 vCPUs (AMD EPYC).", "r²SCAN relaxation of the stack in our DFT code, 10 runs (379 atoms): 403 to 1,829 s each on 16 vCPUs (AMD EPYC, Intel Xeon)."]}